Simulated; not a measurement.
{"formula": "Ra2OI2", "space_group": "Ibam", "property": "relaxed structure and formation energy", "method": {"name": "r²SCAN+rVV10", "program": "dft", "known_error": "On compounds with a large volume per atom in our tests, it missed measured formation enthalpies by 0.06 eV per atom and volumes by 1.7% on average."}, "notes": ["A learned potential took the relaxation's first steps, and DFT finished it. No distortion of lower symmetry was looked for, except any that an order of spins or orbitals brings, so the crystal may be unstable against one.", "The values with spin–orbit coupling rest on a further run, with no atom moved. All the others leave it out.", "The hull is built from a list of measured and predicted phases of these elements, in the same method. Most of those were relaxed by a learned potential and then loosely by DFT, which in a few left the potential's cell as it was.", "The formation energy is relative to bcc Ra, O₂ molecules and solid I₂.", "Our list of phases has no other structure of this formula, so none was compared.", "Nearly all the compounds of Ra from which the hull is built are copies of like elements' compounds, so a missing competing phase is likelier than usual.", "Radium has no stable isotope, so this crystal is radioactive.", "The gap in r²SCAN+rVV10 is typically 20 to 30% too narrow, by our tests."], "structure": {"cell": {"a": 7.592, "b": 14.398, "c": 6.977}, "sites": [["Ra", "8j", 0.1753, 0.0953, 0], ["O", "4a", 0, 0, 0.25], ["I", "8j", 0.1626, 0.3509, 0]], "relaxed_in": "r²SCAN+rVV10", "before_relaxation": {"source": "a guess, made by putting other elements into another crystal's structure, with its cell estimated from like compounds, by learned potentials and a fit to DFT's volumes", "space_group": "Ibam", "cell": {"a": 7.868, "b": 14.612, "c": 7.111}, "sites": [["Ra", "8j", 0.1723, 0.0937, 0], ["O", "4a", 0, 0, 0.25], ["I", "8j", 0.1602, 0.3517, 0]]}}, "values": {"formation_energy_eV_per_atom": -2.395, "energy_above_hull_meV_per_atom": 0, "cohesive_energy_eV_per_atom": 4.22, "band_gap_eV": 3.22, "gap_is_direct": false, "least_direct_gap_eV": 3.38, "density_g_per_cm3": 6.29, "volume_Å3_per_atom": 38.13, "magnetic_order": "none", "formation_energy_with_spin_orbit_eV_per_atom": -2.385, "band_gap_with_spin_orbit_eV": 3.12, "least_direct_gap_with_spin_orbit_eV": 3.28, "dimensions_of_bonding": 3, "is_polar": false, "nearest_neighbours_Å": {"Ra–O": 2.59, "Ra–I": 3.68}, "neighbours": {"Ra": "2 O at 2.59 Å (85° apart), 6 I at 3.68 to 3.97 Å and 1 Ra at 3.82 Å [distorted RaO₂I₆ triangular dodecahedron]", "O": "4 Ra at 2.59 Å", "I": "6 Ra at 3.68 to 3.97 Å"}, "lowest_mixture_of_other_formulas": [{"formula": "Ra3O2I2", "space_group": "C2/m", "share_of_atoms": 0.56, "formation_energy_eV_per_atom": -2.428, "structure_is_by_analogy": true}, {"formula": "Ra4OI6", "space_group": "P6_3mc", "share_of_atoms": 0.44, "formation_energy_eV_per_atom": -2.236, "structure_is_by_analogy": true}], "energy_above_that_mixture_meV_per_atom": -51}, "notes_on_the_results": {"notes": ["Through its 2 O and 6 I, Ra shares faces with 5 Ra, edges with 7 Ra, and corners with 6 Ra.", "The relaxed crystal is itself among the listed phases, one built by analogy with a form of Ba₂OI₂.", "No moments survive from a start with parallel spins.", "The band gap is indirect, from Γ to the zone-boundary point k = (0, 1, 0). The least direct gap lies at Γ. Here k is in the reciprocal axes of the conventional cell."]}, "run_times": {"relaxation_and_ground_state": ["The learned potential PET-MAD, first guess at the structure, which DFT may not use (10 atoms): 16 s on 4 vCPUs (AMD EPYC).", "r²SCAN+rVV10 single point, 2 runs (10 atoms): 35 s (16 k-points) and 2.0 min (32 k-points, spin-polarised) on 4 vCPUs (Intel Xeon).", "r²SCAN+rVV10 relaxation (10 atoms, 32 k-points, 11 steps): 4.9 min on 4 vCPUs (Intel Xeon).", "r²SCAN+rVV10 relaxation (10 atoms, 120 k-points, 2 steps): 41 s on 16 vCPUs (Intel Xeon).", "r²SCAN+rVV10 single point with band energies, 2 runs (10 atoms, 32 k-points): 47 s (bands at 8 k-points) and 69 s (bands at 30 k-points) on 4 vCPUs (Intel Xeon).", "r²SCAN+rVV10+SOC single point with band energies (10 atoms, 16 k-points, bands at 10 k-points): 64 s on 16 vCPUs (Intel Xeon).", "Together these used 67 vCPU-minutes."]}}